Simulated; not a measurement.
{"film": "amorphous In–Ga–Zn oxide (In:Ga:Zn = 3:1:1)", "defect": "an oxygen vacancy", "method": "Plane-wave PAW DFT in VASP 6.6.1, with the potentials In_d, Ga_d_GW, Zn, O and H, at 450 eV, in a periodic amorphous cell of about 72 metal atoms, made self-consistent at the one k-point (¼, ¼, ¼). Each run begins with a rough one in PBEsol, which in a charged cell gives a BRMIX warning, as it starts from neutral atoms. Every run is a single point at a structure that r²SCAN relaxed in our DFT code, in a cell that a learned potential had quenched. A defect's structure is a minimum from a search about one site. It needn't be the lowest there, nor its charge the stable one. The cell has one defect for about 100 O, and a uniform background cancels any charge. Its O are matched to the perfect film's by the least movement, which also names any vacant site, and a distance from the defect is from the nearest of that site and its H. r²SCAN and LAK are meta-GGAs, and HSE06 is a screened hybrid. A quadrupole coupling, as NMR sees it, is C_Q = eQV_zz/h, where V_zz is the largest principal value in size of the electric field gradient at the nucleus, with the atoms at rest and no spin. η is that tensor's asymmetry, from 0 to 1, and near 1 the sign of C_Q means little. Q is 2.85783 for ²H, −25.58 for ¹⁷O, 772 for ¹¹⁵In, 107 for ⁷¹Ga and 122 for ⁶⁷Zn, in mb (Pyykkö, Mol. Phys. 116, 1328, 2018), the last good to 8%. The cores are frozen, so their polarisation is left out. The atoms described are any H, any hydroxyl's O, the nearest metal to any H on metal and, where electrons are trapped, the nearby metal or pair of metals whose spheres gain most s electrons in r²SCAN. Beside an H, those must also match the metals that hold the electrons in our DFT code. If that leaves no O or no metal, the most changed one is added, which is that within 4 Å whose 1s level the defect moves most, up or down. In, Ga and Zn count as bonded to O within 2.65, 2.35 and 2.5 Å, and to H within 2.45, 2.2 and 2.25, and H to O within 1.3.", "film's_making": "The film is modelled by 8 cubic, periodic and stoichiometric cells of 168 atoms, with no surface and no hydrogen of their own. A learned potential cooled each from a melt, at 10 K/ps from 1,900 to 700 K, at no pressure. r²SCAN relaxed the cells to zero pressure, though a cube keeps a shear stress of about 1 GPa, and aged them: it put a vacancy (neutral, and +2) or a proton at each O, or a hydride beside each metal atom, relaxed, undid that and relaxed again, and kept any form that was over 0.04 eV lower with no O–O or metal–metal bond. A wider search can still find lower ones. A sputtered or ALD film isn't made so, and its structure may differ.", "known_errors": "Against PySCF's r²SCAN with all electrons in 11 small molecules, the gradients at In, Ga and Zn were on average 10 to 12% too small with the usual potentials, and 2 to 4% with semicore ones, which free the next s and p shells. With either they were about 4% too small at O, and 3% too large at H. In four cells of amorphous InGaZnO₄, semicore potentials raised In's by 10%, Ga's by 9% and Zn's by 4%. No value here is corrected for that. In five defects' cells with the usual potentials, a cutoff of 600 eV or four k-points moved an element's in r²SCAN by under 1% on average. No larger cell was tried, and no second code has repeated a film.", "lab_check": "Against seven measured couplings of Zn, Ga and O in crystalline oxides and hydroxides, r²SCAN's median miss was 20%, which misses our bar of 15%, LAK's 20% and HSE06's 18%. r²SCAN's were 20 to 26% too small at three Ga, 43% at the one Zn, and up to 17% too large at three O. With semicore potentials, which we tried afterwards, its median miss was 18%. We found none at In or H, or in a film.", "series": "Quadrupole couplings: oxygen vacancies in amorphous In–Ga–Zn oxide (In:Ga:Zn = 3:1:1)", "cell": {"name": "cell 7, site 115, from a later search", "atoms_with_no_defect": "In42 Ga14 Zn14 O98", "side_Å": 12.91, "film's_density_g/cm³": 6.27}, "charge": "+2", "metals_about_the_vacant_site_in_the_perfect_film": "In2Ga", "atoms_within_4_Å_of_the_defect_or_described_below,_by_their_numbers_in_this_cell,_xyz_in_Å": "the vacant site: 0.00 0.00 0.00; O 135: 1.30 -0.62 1.35; Ga 54: -1.11 1.66 -0.69; In 38: 2.05 0.91 0.15; In 18: -1.06 -1.70 -1.04; O 104: -1.54 0.19 -1.71; O 142: -1.32 1.60 1.14; O 122: 0.66 2.17 -0.83; O 145: -2.35 -1.59 0.72; O 159: -0.07 -3.17 0.16; In 5: -2.52 0.14 1.94; O 148: 2.95 -0.30 -1.42; O 131: 0.25 -1.90 -2.71; Zn 61: 0.00 2.54 2.15; O 133: 1.85 2.10 1.94; In 4: 1.75 -2.84 1.09; O 129: 0.78 1.00 -3.32; In 34: 1.73 0.19 3.24; O 144: -1.42 -1.04 3.26; In 17: 1.96 -0.68 -3.14; In 29: -1.16 -2.89 2.15; Ga 52: 1.12 2.64 -2.59; O 102: -2.27 2.88 -1.39", "about_this_form": ["The film doesn't go back once this defect is undone, so its changes include a lasting rearrangement."], "nuclei": [{"nucleus": "¹⁷O of atom 122", "is": "the most changed O within 4 Å", "neighbours_(and_how_many_O_each_metal_has)": "Ga at 1.85 Å (4 O), Ga at 1.87 Å (4 O), In at 2.12 Å (5 O)", "from_the_defect_Å": 2.42, "in_the_perfect_film": "Ga at 1.82 Å (4 O), Ga at 1.89 Å (5 O), In at 2.25 Å (6 O)", "moved_from_there_Å": 0.23, "in_the_perfect_film_in_r²SCAN": {"C_Q_MHz": 3.94, "η": 0.63}, "C_Q_MHz": {"r²SCAN": 5.08, "LAK": 4.73, "HSE06": 5.26}, "η": {"r²SCAN": 0.08, "LAK": 0.09, "HSE06": 0.07}}, {"nucleus": "¹¹⁵In of atom 18", "is": "the most changed metal within 4 Å", "neighbours": "O at 2.06, 2.13, 2.13, 2.14 and 2.19 Å; nearest metal In at 3.13 Å", "from_the_defect_Å": 2.26, "in_the_perfect_film": "O at 2.06, 2.11, 2.18, 2.21, 2.23 and 2.31 Å; nearest metal Ga at 3.10 Å", "moved_from_there_Å": 0.22, "in_the_perfect_film_in_r²SCAN": {"C_Q_MHz": -140, "η": 0.68}, "C_Q_MHz": {"r²SCAN": 301, "LAK": 296, "HSE06": 318}, "η": {"r²SCAN": 0.54, "LAK": 0.54, "HSE06": 0.55}}], "other_atoms_within_4_Å": {"columns": "the atom (and its neighbours), its distance from the defect in Å, C_Q in MHz in the perfect film in r²SCAN, the same here in r²SCAN, LAK and HSE06, and η here in r²SCAN", "rows": ["O 135 (In3, was In3Ga) 1.97 2.07 4.85 4.49 5.08 0.14", "Ga 54 (4 O, was 5 O) 2.11 -15.0 7.9 7.8 -8.3 0.97", "In 38 (5 O, was 6 O) 2.25 -157 -185 -184 -198 0.72", "O 104 (In2Ga, was In3Ga) 2.31 3.15 4.80 4.44 5.00 0.34", "O 142 (InGaZn) 2.36 4.17 5.52 5.14 5.74 0.05", "O 145 (In4) 2.93 -1.83 1.90 1.78 1.94 0.57", "O 159 (In4) 3.17 -2.02 1.51 1.35 1.61 0.80", "In 5 (5 O) 3.19 -119 155 152 165 0.81", "O 148 (In3Ga) 3.29 2.81 2.80 2.62 2.89 0.59", "O 131 (In3) 3.32 5.02 3.90 3.53 4.17 0.91", "Zn 61 (4 O) 3.32 37.8 27.5 28.0 28.0 0.30", "O 133 (In3Zn) 3.40 3.15 -3.19 -3.05 -3.34 0.75", "In 4 (5 O) 3.51 -328 -255 -252 -271 0.44", "O 129 (In2Ga) 3.55 6.24 6.21 5.85 6.41 0.63", "In 34 (6 O) 3.68 -152 -260 -257 -276 0.80", "O 144 (In4) 3.71 2.55 3.03 2.77 3.20 0.58", "In 17 (5 O) 3.76 -249 -295 -293 -310 0.39", "In 29 (6 O) 3.78 215 100 97 107 0.92", "Ga 52 (4 O) 3.86 -16.0 -18.2 -18.2 -18.8 0.29", "O 102 (InGa2) 3.92 4.81 4.59 4.21 4.85 0.16"]}, "run_times": ["r²SCAN ground state, with core levels and field gradients, in VASP, 2 runs (167 to 168 atoms): 625 to 675 s each on 16 vCPUs (AMD EPYC, Intel Xeon).", "LAK ground state, with core levels and field gradients, in VASP (167 atoms): 1,439 s on 16 vCPUs (AMD EPYC).", "HSE06 ground state, with core levels and field gradients, in VASP (167 atoms): 2,101 s on 16 vCPUs (Intel Xeon)."]}